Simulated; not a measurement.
{"formula": "Gd", "space_group": "P6_3/mmc", "property": "the elastic constants, and the bulk, shear and Young's moduli", "method": {"name": "small strains, starting from the crystal as relaxed in AM05", "program": "VASP 6.6.1", "run_in": "AM05", "as_run": ["VASP strained the relaxed crystal, in AM05."], "in_general": "The cell is strained slightly along each independent direction, its atoms are relaxed, and the elastic constants are read from the stresses, in the ground state's own method and magnetic order. The moduli are Hill's means for a dense polycrystal at 0 K. They say how a perfect crystal gives at first, and nothing of when it yields or breaks. Our DFT code, VASP or ABINIT gives the forces and stresses, and our own scripts fit the constants to them. Outside our DFT code they also relax the atoms, and they correct VASP's stress for its cutoff."}, "notes": ["VASP strained the relaxed crystal, in AM05."], "structure": {"cell": {"a": 3.562, "c": 5.677}, "sites": [["Gd", "2c", "1/3", "2/3", 0.25]], "relaxed_in": "AM05", "starting_structure": "a measured one from the Crystallography Open Database"}, "values": {"bulk_modulus_in_GPa": 36, "shear_modulus_in_GPa": 24, "Young's_modulus_in_GPa": 59}, "notes_on_the_results": {"notes": ["Elastic constants in GPa (atoms relaxed under strains of about 2%, x along a and y in the plane of a and b): C₁₁ = 71.7, C₁₂ = 23.3, C₁₃ = 14.4, C₃₃ = 74.3, C₄₄ = 20.8.", "A polycrystal, by Hill's mean: bulk modulus 35.8 GPa, shear modulus 24.0 GPa, Young's modulus 58.7 GPa, Poisson's ratio 0.23."]}, "run_times": {"this_calculation": ["The learned potential PET-OMat, finite-difference Hessian to precondition DFT's relaxation, 5 runs (2 atoms): 1 to 10 s each on 4 vCPUs (AMD EPYC), summing to 23 s.", "VASP, AM05 relaxation in a fixed cell for the elastic constants, 5 runs (2 atoms, 7,935 k-points, spin-polarised): from 2.2 min (1 step) to 55 min (2 steps) on 16 vCPUs, summing to 99 min.", "Together these used 26 vCPU-hours."]}}